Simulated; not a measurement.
{"formula": "Rb3FeF6", "space_group": "Fm-3m", "property": "band gap and magnetic moments under pressure", "method": {"name": "r²SCAN+U (U = 2.5 eV on Fe), from cells of slightly less and more volume with the shape and atoms relaxed, at 0 K", "program": "dft", "known_error": "In our tests of r²SCAN on nine mostly stiff crystals without moments, the gap's dE/d ln V was on average 1.0 eV from the measured one and its dE/dP 7 meV per GPa, though a soft crystal's error per GPa can be many times that, and those tests say nothing of a magnet's slopes."}, "notes": ["The remaining notes are on the crystal's structure and ground state.", "In our tests on five chlorides and bromides, the gap in r²SCAN with a U was up to 1.5 eV too narrow. We have tested no fluoride, whose gap may be several eV too narrow.", "r²SCAN+U can choose the wrong magnetic order, or give one to a crystal that really has none."], "caution": "Some of these results are doubtful; see the notes after them.", "values": {"gap_slope_with_pressure_meV_per_GPa": null, "gap_slope_with_log_volume_eV": null, "least_direct_gap_slope_with_log_volume_eV": null, "log_moment_slope_with_log_volume": null, "hydrostatic_bulk_modulus_GPa": null}, "structure": {"cell": {"a": 9.096}, "sites": [["Rb", "4a", 0, 0, 0], ["Rb", "8c", 0.25, 0.25, 0.25], ["Fe", "4b", 0.5, 0.5, 0.5], ["F", "24e", 0.2869, 0, 0]], "relaxed_in": "r²SCAN+U (U = 2.5 eV on Fe)", "starting_structure": "a calculated one from the Materials Cloud three-dimensional crystals database, as copied in the data set Massive Atomic Diversity"}, "ground_state": {"method": "r²SCAN+U", "program": "dft", "energy_above_hull_meV_per_atom": 18, "band_gap_eV": 4.06, "magnetic_order": "antiferromagnetic", "kind_of_order_is_decided_in_this_method": false}, "notes_on_the_results": {"notes": ["Under pressure the cell has a strain that costs next to nothing, so no slope is given.", "A small strain leads to a lower energy, so the structure may be unstable, and these results are for it with its symmetry kept.", "The remaining notes are on the crystal's structure and ground state.", "The crystal lies 18 meV per atom above another structure of this formula, one built by analogy with a form of Na₃FeF₆, in space group P2_1/c.", "The magnetic order is undecided, since the lowest states are too close to rank with confidence.", "The gap depends on the order: in r²SCAN+U and on the same k-points, another state, with a net moment of 5.0 μB per formula unit, has a gap that is 0.16 eV narrower."]}, "run_times": {"this_property": ["r²SCAN+U relaxation in a fixed cell, 3 runs (20 atoms, 108 k-points, spin-polarised): from 12 s (1 step) to 25 s (5 steps) on 16 vCPUs (AMD EPYC), summing to 54 s."]}}